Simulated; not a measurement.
{"formula": "LiAgGaBr5", "space_group": "C2/c", "property": "orbital make-up of the electronic states", "method": {"name": "r²SCAN+rVV10, with Löwdin's projections of the states", "program": "our DFT code", "known_error": "In our tests on 61 crystals, our DFT code and VASP agreed within 0.05 eV on a centre and 1 point on a share nine times in ten, but another choice of orbitals often changes a share by 10 to 60% of itself, and typically moves a centre by 0.1 eV, or by 0.3 for an early metal's d and 0.7 for a metal's p."}, "notes": ["Our DFT code projects the states on free atoms' orbitals, made orthogonal by Löwdin's method, and our own script averages over energy, so counts and shares are approximate.", "A shell's centre is the mean energy of the middle 80% of its filled states, over all its element's atoms, and its marks are the means around their 10% and 90% points. Its count includes its share of the bonds, so a formally empty shell has one too.", "Energies are from the valence-band top, and states are counted down to −12 eV, or −17 for Ga 4s, Ga 4p and Br 4p. A shell may have gaps between its marks, so its centre is a mean and needn't be a level. Weight in a distant band can pull a mark far out, and the centre too.", "The shares of the highest filled and the lowest empty state are means over any states that are degenerate with them. Those within 0.3 eV can differ, since a flatter band nearby can outweigh that state.", "These states are calculated without spin–orbit coupling, which would split Br 4p.", "The remaining notes are on the crystal's structure and ground state.", "r²SCAN+rVV10 puts Cu's and Ag's filled d levels too high, so such a compound's gap is typically 1 to 2 eV too narrow, and can close."], "caution": "Some of these results are doubtful; see the notes after them.", "structure": {"cell": {"a": 9.756, "b": 10.775, "c": 9.384, "beta": 114.18}, "sites": [["Li", "4a", 0, 0, 0], ["Ag", "4e", 0, 0.3347, 0.25], ["Ga", "4e", 0, 0.6638, 0.25], ["Br", "4e", 0, 0.0952, 0.25], ["Br", "8f", 0.1346, 0.2163, 0.6463], ["Br", "8f", 0.1655, 0.4689, 0.9435]], "relaxed_in": "r²SCAN+rVV10", "starting_structure": "a calculated one from the Alexandria database"}, "values": {"filled_shells": {"Ag 4d": {"electrons_per_atom": 9.9, "centre_eV": -1.82, "lower_mark_eV": -2.9, "upper_mark_eV": -0.5}, "Ga 4s": {"electrons_per_atom": 1.0, "centre_eV": -7.69, "lower_mark_eV": -15.0, "upper_mark_eV": -5.5}, "Ga 4p": {"electrons_per_atom": 1.6, "centre_eV": null, "lower_mark_eV": null, "upper_mark_eV": -2.2}, "Br 4p": {"electrons_per_atom": 5.4, "centre_eV": -1.98, "lower_mark_eV": -3.9, "upper_mark_eV": -0.5}}, "shares_within_0.3_eV_of_the_valence_band_top_percent": {"Br 4p": 71, "Ag 4d": 25, "the rest": 3}, "shares_within_0.3_eV_of_the_conduction_band_bottom_percent": {"Ga 4s": 29, "Br 4p": 27, "Ag 4d": 1, "Ga 4p": 1, "the rest": 42}, "shares_of_the_highest_filled_state_percent": {"Br 4p": 78, "Ag 4d": 21, "the rest": 1}, "shares_of_the_lowest_empty_state_percent": {"Ga 4s": 26, "Br 4p": 23, "Ag 4d": 2, "the rest": 50}}, "ground_state": {"method": "r²SCAN+rVV10", "program": "our DFT code", "energy_above_hull_meV_per_atom": 59, "magnetic_order": "none"}, "notes_on_the_results": {"notes": ["Part of Ga 4p lies far down, among the s bands, which pull its lower mark down to −14.8 eV, and can pull its centre too, which comes out at −6.64 eV, so neither is given as a value.", "The rest of the states lies in shells that aren't named, such as most elements' outer s, or in no orbital, as between the atoms. At the conduction-band bottom it is so large that the named shells are a poor description. Most metals' empty p shells aren't projected on, so their neighbours' counts and shares take in part of that weight."]}, "run_times": {"this_property": ["Our DFT code, r²SCAN+rVV10 single point with density of states (16 atoms, 48 k-points, 448-point k-mesh for the density of states): 45 s on 16 vCPUs (Intel Xeon)."]}}